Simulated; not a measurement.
{"formula": "HfO2", "space_group": "P2_1/c", "property": "point defect", "of": {"defect": "Y on Hf's site"}, "method": {"name": "HSE06 supercell at one k-point, with the atoms relaxed from where r²SCAN left them after a search in PBEsol, and corrected for its size, with r²SCAN's changes of energy in a larger supercell of 144 atoms", "program": "VASP 6.6.1, with our DFT code for the band gap and the permittivities, and pydefect 0.10.1 for the correction", "known_error": "Only two deep acceptors' levels were checked, which were 0.06 and 0.13 eV deeper than measured; it binds localised holes less deeply than our study in r²SCAN, by up to 2 eV in the widest gaps; those tests had no larger supercell and no relaxation in the hybrid. This method failed a later check on impurities of many sorts, though it would have passed without the cases in Ge. It missed 11 of 52 measured levels, and we allowed at most a fifth. With each missed one put at a band edge, it was off by 17% of the gap on average, and a guess of mid-gap by 24%. That leaves out 54 more, which it hadn't settled or hadn't been run for. Of the 33 in hosts other than Ge it missed 2, and was off by 9%, against that guess's 24%."}, "notes": ["Charges from +1 to −1 were calculated, in a supercell of 72 atoms whose images lie 9.5 Å apart. There, at one mean-value k-point, away from Γ, VASP relaxed 26 defect structures with PBEsol, and then, with r²SCAN, the best at each charge that the defect held. A relaxation stops, often at its first step in the second functional, once it is predicted to gain under 4 meV more in the first or 8 meV in the second, and that gain is counted. One that runs out of steps may have up to 50 meV left. The size correction (after Kumagai and Oba) uses a static permittivity of 15 to 20 by axis.", "This Y has no valence electron left to give once the defect's charge is −1, so at +1 the further holes are on the host's atoms, some of which may have formed a new bond. Only the nearest neighbours are listed, so longer bonds may be left out.", "The remaining notes are on the crystal's structure and ground state.", "The gap in r²SCAN is typically 20 to 30% too narrow, by our tests."], "caution": "Some of these results are doubtful; see the notes after them.", "values": {"host_band_gap_eV": 5.72, "stable_charges": null, "transition_levels": [{"charges": "+1/-1", "above_valence_band_eV": null, "below_conduction_band_eV": null}]}, "structure": {"cell": {"a": 5.115, "b": 5.181, "c": 5.296, "beta": 99.48}, "sites": [["Hf", "4e", 0.2238, 0.0419, 0.2918], ["O", "4e", 0.0519, 0.7424, 0.5216], ["O", "4e", 0.4302, 0.1667, 0.6556]], "relaxed_in": "r²SCAN", "starting_structure": "a measured one from the Crystallography Open Database"}, "ground_state": {"method": "r²SCAN", "program": "our DFT code", "energy_above_hull_meV_per_atom": 0, "magnetic_order": "none"}, "notes_on_the_results": {"notes": ["VASP then relaxed the perfect cell and three of the defect's structures in HSE06, on the same lattice. The perfect cell's atoms moved by up to 0.01 Å, which gained 0.02 eV, and the defect's structures were given the same moves beforehand. The valence-band top is the perfect cell's highest level, moved by r²SCAN's step from its k-point to the true top. The gap of 5.72 eV is HSE06's by our DFT code on r²SCAN's structure, plus the 0.03 eV by which relaxing widened it at the cell's k-point. These values leave out spin–orbit coupling, which hardly changes the ground state's gap.", "With r²SCAN, VASP also relaxed the states that are stable or nearly so in a larger supercell, of 144 atoms whose images lie 12.4 Å apart, and corrected them likewise. That changed their energies by +0.07 eV at +1, −0.01 eV at 0 and −0.02 eV at −1. HSE06 wasn't run in that cell, and its energies at those charges are given the same changes.", "As the Fermi level rises through the gap, the defect's charge seems to go from +1 to −1. (+1/−1) isn't settled: at a charge of 0, the study in r²SCAN, with self-interaction taken out, traps its hole, and the hybrid binds it less than that study does, and by under 0.6 eV if at all, starting from a structure from that study. Whatever that state's energy, the charges +1 and −1 cross 0.75 eV above the valence-band top and 4.97 eV below the conduction-band bottom, so the acceptor level is at least that deep. The charge of +1 may not be stable at all, since the state at a charge of 0 may lie lower.", "Counting from the valence-band top, the study from r²SCAN's energies, in HSE06's gap of 5.69 eV on r²SCAN's structure, has (+1/0) unsettled at 0.45 eV; (0/−1) at 0.76 eV. That study's energy at a charge of 0 isn't plain r²SCAN's, whose self-interaction tends to spread a carrier. The trapped hole's energy is taken from its orbital, as calculated in the same structure without that carrier.", "At a charge of −1, it has 7 O at 2.16 to 2.35 Å, where Hf had 7 O at 2.04 to 2.25 Å. At a charge of +1, it has 7 O at 2.16 to 2.32 Å, where Hf had 7 O at 2.04 to 2.25 Å, and one O atom has moved 1.0 Å off its site.", "The defect's own relaxation in HSE06 gained 0.03 eV at +1 and 0.00 eV at −1. With self-interaction taken out, the study in r²SCAN traps a hole 0.76 eV from the valence-band top, at a charge of 0. Methods can differ by half an eV or more on such a carrier, even on one structure.", "These further numbers aren't settled. A state at a charge of 0 isn't counted, since a carrier is bound less than in r²SCAN with its self-interaction taken out. If it is counted, then by HSE06's own states, at +1, 0 and −1, the metastable (0/−1) lies 0.45 eV above the valence-band top.", "HSE06 often makes so wide a gap too narrow, by a few tenths of an eV or, in the widest, by over 2 eV, so levels may lie further from one edge or both than is given, and one just inside the true gap may be missed."]}, "run_times": {"this_property": ["Our DFT code, r²SCAN single point (12 atoms, 72 k-points): 15 s on 4 vCPUs (Intel Xeon).", "Our DFT code, HSE06 single point with band energies (12 atoms, 40 k-points, bands at 5 k-points): 63 s on 16 vCPUs (Intel Xeon).", "Our DFT code, r²SCAN single point with band energies (12 atoms, 126 k-points, bands at 4 k-points): 15 s on 4 vCPUs (Intel Xeon).", "Our DFT code, r²SCAN DFPT Γ-point phonons, permittivity and Born charges with their ground state (12 atoms, 72 k-points, further k-points of its own for the field's response): 29 s on 16 vCPUs (Intel Xeon).", "pydefect, finite-size charge corrections, 39 runs: 2 to 4 s each on 4 vCPUs, summing to 90 s.", "Its runs, timed or not, include those on the perfect crystal, and the semilocal search for the defect's structures."]}}